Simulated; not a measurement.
{"step": "CH2C(CH2)N* → CH2C(CH)N* + H*", "face": "θ-CuAl₂(001)", "about": "Part of a network of reactions for the thermal atomic layer deposition of CuAl2 on itself. The slab was cut from the crystal at rev-vdW-DF2's lattice (a = 6.044, c = 4.870 Å), and is 7.1 Å thick, with its lowest 55% of atoms held and Al outermost. In rev-vdW-DF2 it had the lowest surface energy of 29 endings of 9 low-index faces that aren't polar, each in its smallest cell, at chemical potentials midway between those of the film's equilibria with its two neighbouring solids. In rev-vdW-DF2's tests of this slab with Cl, CO and an adatom, a finer k-mesh than the energies' moved an energy of adsorption by up to 0.07 eV (5.8%), a wider cell (where the site was the same) by 0.02 eV (1.8%), and more held layers by 0.10 eV (8.0%), where the percentages are of those energies' mean size. The film is taken to be this form of the crystal, though it may grow in another, or be amorphous.", "method": "Plane-wave PAW DFT in our DFT code. rev-vdW-DF2 made the structures and vibrations, from starts that learned potentials proposed, and r²SCAN+rVV10, optB88-vdW and RPBE are single points on those structures. optB88-vdW is close kin to rev-vdW-DF2, so their agreement shows little, and RPBE has no dispersion, so it binds large fragments too weakly. A star marks what is adsorbed. Each fragment is alone in its cell on a clean face, where a film that grows is crowded and rough. Energies are electronic, with no zero-point energy unless they say so. The slab is Al64Cu24, with its lowest 48 atoms held, in a cell of 1.46 nm² by 22.5 Å, with a dipole correction. Its k-mesh is 3×3 for structures and 3×3 for energies, which are extrapolated from a Gaussian smearing of 0.2 eV. Each energy had a search for lower electronic states. rev-vdW-DF2's also tested for a magnet, and the other methods have spin only where it found one. Wavenumbers are with the slab held still, so by the reduced mass the stretch of a bond to one of its atoms is too low, by up to about half where that atom is much the lighter. Reactants and products are each at their lowest found, and apart, from runs that aren't among those timed here. Atoms count as bonded within 1.22 times the sum of their covalent radii plus 0.1 Å, and hollows of different stacking aren't told apart.", "search": "The learned potential PET-MAD began 18 scans and 40 guesses with the bonds half made, and refined the lowest, which it also tried at 24 other places. Another learned potential climbed from 32 copies of the lowest tops. DFT tried 2 of the lowest paths, and a lower one may exist. Moves between sites and conformers are taken to be faster than the step. One calculator jumped between all these structures, which is the likely cause of any warning on its trajectory's energy.", "known_errors": ["Against 15 barriers of small molecules on Ru, Rh, Ir and NiAl, derived from measurements (three are those of functionals that match molecular beams, one of them RPBE), the mean absolute error was 0.41 eV (46% of the mean size) in rev-vdW-DF2, 0.50 (55%) in r²SCAN+rVV10, 0.35 (39%) in optB88-vdW and 0.16 (18%) in RPBE. On average rev-vdW-DF2 put the 7 from the gas 0.56 eV (77%) too low, the 5 splittings on the surface 0.29 eV (31%) too low and the 3 recombinations 0.28 eV (22%) too high. In rev-vdW-DF2, 29 differences between them of over 0.2 eV (0.87 on average) were 58% off, and 86% had the right sign. So rev-vdW-DF2 missed our pass mark (0.2 eV and 25%, with differences under 50% off and 85% right in sign). RPBE met it. Trends between faces are barely tested. No measured case had a halogen, a precursor or a large ligand, or was on Mo or a silicide.", "A random 162 steps were searched again on PET-MAD alone, about three times as hard and from another seed. In rev-vdW-DF2 its top was over 0.1 eV lower (about 14% of a typical barrier) in 24, and that much higher in 11. Only 10 of the lower ones were converged saddles that lead to the products, and those were at most 0.5 eV lower.", "As a test of the program alone, VASP made r²SCAN+rVV10 single points on the same structures for 1099 steps of smaller fragments without spin. Its barriers differed from our DFT code's by a mean 0.004 eV (0.6% of their mean size), and by at most 0.03."], "outcome": "The top is a saddle that was converged on DFT's forces, with a negative curvature along its mode. DFT relaxations from its two sides gave the structures before and after it. Those could stop at 0.05 eV/Å, so either may be a shelf and no true minimum.", "top_above_the_reactants_eV": {"rev-vdW-DF2": 1.97, "r²SCAN+rVV10": 2.06, "optB88-vdW": 1.98, "RPBE": 2.09, "range": "0.12 eV, 6% of their mean size (0.09 eV without RPBE)"}, "reaction_energy_eV": {"rev-vdW-DF2": 1.1, "r²SCAN+rVV10": 1.25, "optB88-vdW": 1.02, "RPBE": 1.09, "range": "0.23 eV, 21% of their mean size (0.23 eV without RPBE)", "signs": "agree"}, "rates": {"about": "By transition-state theory, at kT/h over the highest in free energy of the top and the two sides, with no tunnelling, diffusion or count of equivalent paths. Where two fragments meet, a constant is per site, and is to be multiplied by both coverages. The adsorbate's atoms vibrate harmonically on a rigid slab, with imaginary modes and those under 50 cm⁻¹ raised to that, which understates the entropy of what is loosely bound.", "°C": [200, 300, 400], "forward": {"rev-vdW-DF2_zero_point_change_to_the_top_eV": -0.21, "rev-vdW-DF2_prefactor_over_the_top_at_300_°C_per_s": "7.4e+12", "log10_rate_constant_per_s": {"rev-vdW-DF2": [-6.0, -2.6, -0.3], "r²SCAN+rVV10": [-6.9, -3.4, -0.9], "optB88-vdW": [-6.1, -2.7, -0.4], "RPBE": [-7.2, -3.6, -1.1], "range": [1.2, 1.0, 0.8], "range_without_RPBE": [0.9, 0.8, 0.6]}}, "backward": {"rev-vdW-DF2_zero_point_change_to_the_top_eV": -0.04, "rev-vdW-DF2_prefactor_over_the_top_at_300_°C_per_s": "4.9e+12", "log10_rate_constant_per_s": {"rev-vdW-DF2": [3.8, 5.3, 6.5], "r²SCAN+rVV10": [4.5, 5.9, 6.9], "optB88-vdW": [2.8, 4.5, 5.8], "RPBE": [2.5, 4.3, 5.5], "range": [2.0, 1.6, 1.4], "range_without_RPBE": [1.7, 1.4, 1.1]}}}, "in_rev-vdW-DF2": {"apart": {"CH2C(CH2)N*": "C to 1 Al (×2); N to 2 Al", "CH2C(CH)N*": "C to 2 Al; C to 1 Al (×2); N to 2 Al", "H*": "H to 1 Al"}, "along_the_path": {"before": {"eV_against_the_top_on_the_structures_mesh": -1.98, "parting_C5–H6_Å": 1.1, "bonded": "C to 1 Al (×2); N to 2 Al"}, "top": {"eV_against_the_top_on_the_structures_mesh": 0.0, "parting_C5–H6_Å": 1.77, "bonded": "C to 1 Al (×3); H to 1 Cu; N to 2 Al"}, "after": {"eV_against_the_top_on_the_structures_mesh": -0.21, "parting_C5–H6_Å": 2.74, "bonded": "C to 1 Al (×3); H to 1 Al and 1 Cu; N to 2 Al"}}, "at_the_top": {"bonds_to_the_slab_Å": {"C1–Al(s)": [2.05], "C4–Al(s)": [2.51], "C5–Al(s)": [1.95], "H6–Cu(s)": [1.7], "N8–Al(s)": [1.86, 1.93]}, "own_bonds_Å": {"C1–H2": 1.1, "C1–H3": 1.09, "C1–C4": 1.46, "C4–C5": 1.42, "C5–H7": 1.1, "C4–N8": 1.37}, "bader_charge_e": -2.93, "bader_charges_e": {"C1": -0.56, "H2": 0.01, "H3": 0.02, "C4": 0.41, "C5": -0.76, "H6": -0.27, "H7": 0.01, "N8": -1.79}, "work_function_eV": {"clean": 4.06, "with_it": 4.11}, "d_band_centre_of_the_bonded_atoms_when_clean_eV": -3.8, "largest_move_of_a_slab_atom_Å": 1.15, "wavenumbers_cm-1": "497i 180 254 323 341 375 412 575 600 662 688 724 747 862 905 969 1010 1114 1301 1315 1411 2963 2980 3054", "structure_Å": "C1 0.00 0.00 2.46; H2 0.75 -0.75 2.75; H3 -0.85 0.04 3.15; C4 0.52 1.30 2.02; C5 -0.39 2.39 1.99; H6 -1.24 1.70 0.60; H7 -1.22 2.28 2.70; N8 1.68 1.28 1.29; Al(s) -0.62 -0.37 0.53; Al(s) -0.71 3.67 0.55; Cu(s) -2.03 1.27 -0.84; Al(s) 2.22 2.67 0.19; Al(s) 2.54 -0.17 0.36"}}, "doubts": ["Some of these results are doubtful; see the notes after them."], "notes_on_the_results": {"doubts": ["CH2C(CH2)N* moves an atom of the slab by 1.01 Å, so it doesn't simply lie on the face as that was cut.", "CH2C(CH)N* moves an atom of the slab by 1.01 Å, so it doesn't simply lie on the face as that was cut.", "The top moves an atom of the slab by 1.15 Å, so it doesn't simply lie on the face as that was cut."]}, "run_times": ["a search for a fragment's poses with the learned potential PET-MAD (96 atoms): 571 s on 16 vCPUs (AMD EPYC).", "a search for a step's saddles with the learned potential PET-MAD (96 atoms): 1,033 s on 16 vCPUs (AMD EPYC).", "rev-vdW-DF2 search for a saddle and its ends in our DFT code, with the learned potential PET-MAD choosing the steps (96 atoms): 1,686 s on 16 vCPUs (Intel Xeon).", "rev-vdW-DF2 relaxation of a slab in our DFT code (88 atoms): 45 s on 16 vCPUs (AMD EPYC).", "rev-vdW-DF2 single point on a slab in our DFT code, with a search for lower electronic states, 3 runs (88 to 96 atoms): 23 to 1,030 s each on 16 vCPUs (AMD EPYC, Intel Xeon).", "r²SCAN+rVV10 single point on a slab in our DFT code, with a search for lower electronic states, 2 runs (88 to 96 atoms): 96 to 111 s each on 16 vCPUs (AMD EPYC).", "optB88-vdW single point on a slab in our DFT code, with a search for lower electronic states, 2 runs (88 to 96 atoms): 29 to 73 s each on 16 vCPUs (AMD EPYC, Intel Xeon).", "RPBE single point on a slab in our DFT code, with a search for lower electronic states, 2 runs (88 to 96 atoms): 28 to 101 s each on 16 vCPUs (AMD EPYC, Intel Xeon).", "searches for saddles and their ends with a learned potential, and not DFT (96 atoms): 21 s on one shared H100.", "rev-vdW-DF2 force constants of an adsorbate by finite differences in our DFT code, 2 runs (96 atoms): 549 to 759 s each on 16 vCPUs (AMD EPYC, Intel Xeon)."]}